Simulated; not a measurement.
{"property": "XPS core-level shifts at a defect", "host": "germanium", "formula": "Ge", "space_group": "Fd-3m", "defect": "Ti on a site of Ge", "symbol": "Ti_Ge(0)", "charge": 0, "series": ["Core-level shifts of the host's atoms around a guest on a site of Ge in germanium"], "method": "Every value is calculated by DFT, and not measured, in the plane-wave PAW program VASP 6.6.1. The cell has 216 sites, on the measured lattice (at 298 K, doi:10.1107/S0021889875010965), with one mean-value k-point, a cutoff of 410 eV, a finer grid for the density than usual and the PAW files Ge_GW and Ti_sv. The Ge that gets a hole has Ge_d_GW instead, whose d shell is in the valence, both with the hole and without, but not in the relaxation or the table of atoms. The start is the lowest state of this charge in an earlier search of many sites, shapes and spins, in r²SCAN and HSE06. Its relaxation is in the meta-GGA r²SCAN, as a closed shell. That state's bonds, charges and core levels are used to choose at most three atoms, within 5.5 Å of the defect. On that structure, r²SCAN, the screened hybrid HSE06 and the GGA PBEsol give each one's binding energy as the difference of two total energies (ΔSCF), without and with a whole core hole. Its electron leaves the cell, the valence electrons relax, and the atoms and the other core electrons are held. The hole has no spin, and there is no spin–orbit coupling. Such an energy holds a constant of the PAW file, so only its shift is given, from a reference in the same supercell. Our own code aligns each cell with the perfect one by its far atoms' core levels, and takes out the potential of a charged defect's images, as Kumagai and Oba's point charges (Phys. Rev. B 89, 195205) in the crystal's calculated static permittivity. Bader charges are from critic2, with the smooth valence density summed in the whole density's basins, so they can differ from all-electron ones. The warm-ups start from neutral atoms' density, which in a charged cell draws a harmless warning from VASP's mixer (BRMIX).", "definitions": "A positive shift is to a higher binding energy. It's that between two peaks of one sample, with one Fermi level, in the limit of few defects. A defect that moves the Fermi level also moves all the peaks together, which isn't counted. A charged defect's own potential is counted, with no screening by free carriers or by a nearby defect of the other sign. The initial-state part is from the Kohn–Sham core level in the ground state, and the screening part is the rest, which is negative where the electrons screen the hole better than at the reference. The final state is the one that an SCF with a closed shell reached, and there are no satellites, widths or intensities. Few atoms lie beside a dilute defect, so a shift doesn't show that its peak could be seen. A small v is a vacancy.", "lab_check": "This method missed its lab check, whose mark was a mean miss of 25%. On 36 shifts of a host's atom with one or two known bonds changed, r²SCAN's mean miss was 0.63 eV, or 56% of the measured shifts' mean size (59% in HSE06 and 52% in PBEsol). Of the 34 that were measured at 0.3 eV or more, it gave 33 the right sign and 1 almost no shift, but it gave the smaller shift of Si–H in silicon the wrong sign. All are lines of O, C, Si, Ge or As, so no metal's line was checked, and none was measured at a lone defect in a bulk crystal. They are of the same bond at a surface, at an interface or in a film, where its strain, screening and charge differ. Our shift was too large in 13 of the 14 where our defect was charged (mostly O–H), and too small in 15 of the 22 where it was neutral. On 6 shifts between two forms of a guest, mostly in heavily doped or implanted samples, r²SCAN's mean miss was 2.55 eV (89%), with every sign right. Most of that miss is from two shifts in SiO₂ between forms of opposite charge, which it made about 2.5 times too large.", "known_error": "In our tests in r²SCAN, a cell about twice as large moved 35 shifts at 16 charged defects by a mean 0.02 eV (1.5% of their mean size) and at most 0.08, and 12 shifts at 6 neutral ones by a mean 0.04 eV (6%) and at most 0.15, at a deep defect in silicon. A cutoff of 600 eV with harder PAW files for the light elements moved 20 shifts by a mean 0.01 eV (0.7%). Like atoms' core levels in the perfect cells differ by up to 0.04 eV, and mostly by under 0.01, so a shift of under 0.1 eV means little. Searching 47 defects again, with three times the random moves, found a state that was over 0.1 eV lower at 5 of their 154 stable charges (3%), all in oxides.", "notes": ["Ti's own line isn't given, as this defect is the reference for Ti's other forms in this crystal.", "With one k-point, atoms that should be alike beside a deep defect in silicon can differ in their places and shifts, and the most shifted of them is the one given. This host's narrow gap probably gives it the same error."], "lines": [{"line": "Ge 2p", "atom": "Ge5", "which": "the Ge whose bonds the defect changes most, or one of several such, which is on or near a site of its own, 2.5 Å from the nearest part of the defect", "neighbours_in_r²SCAN": "3 Ge at 2.45 Å and 1 Ti at 2.52 Å", "Bader_charge_in_r²SCAN_e": -0.36, "against": "the line of Ge in the perfect crystal", "note": "With the hole the lowest empty level lies only 0.19 eV in PBEsol above the highest filled one, at this k-point. So some charge may have fallen towards that hole, or another final state may lie close by, and this shift is less sure.", "shift_eV": {"r²SCAN": -0.49, "HSE06": -0.49, "PBEsol": -0.47}, "agreement_between_methods": "The three methods agree on the sign. They span 0.02 eV, or 4% of their mean size.", "parts_in_r²SCAN_eV": {"initial_state": -0.44, "screening": -0.05}, "alignment_and_images_included_in_r²SCAN_eV": 0.01, "reference_sites_in_r²SCAN": [{"neighbours": "4 Ge at 2.45 Å", "Bader_charge_e": 0.0}]}], "structure_in_r²SCAN": {"shape": "One Ti lies on a 4-fold site of Ge, with 4 Ge at 2.51 to 2.52 Å.", "largest_force_eV_per_Å": 0.02, "primitive_cell_Å": ["0.0000 2.8289 -2.8289", "-2.8285 -2.8288 0.0000", "0.0000 2.8289 2.8289"], "supercell_matrix": [[3, 6, 3], [3, 0, 3], [3, 0, -3]], "nearest_image_Å": 17}, "run_times": ["r²SCAN relaxation in VASP, with core levels and a triplet's single point (216 atoms): 5,734 s on 16 vCPUs (AMD EPYC).", "r²SCAN relaxation of the perfect cell in VASP, with core levels (216 atoms): 403 s on 16 vCPUs (AMD EPYC).", "r²SCAN single point in VASP, and its Bader charges in critic2, 2 runs (216 atoms): 897 to 2,165 s each on 16 vCPUs (AMD EPYC).", "r²SCAN single points without a core hole and with each, in VASP, from a semilocal warm-up, 2 runs (216 atoms): 1,184 to 3,291 s each on 16 vCPUs (AMD EPYC).", "HSE06 single point without a core hole, in VASP, from a semilocal warm-up, 3 runs (216 atoms): 1,335 to 4,688 s each on 16 vCPUs (AMD EPYC, Intel Xeon).", "HSE06 single point with a core hole, in VASP, from a semilocal warm-up, 2 runs (216 atoms): 1,995 to 5,076 s each on 16 vCPUs (AMD EPYC).", "PBEsol single points without a core hole and with each, in VASP, from a semilocal warm-up, 2 runs (216 atoms): 379 to 723 s each on 16 vCPUs (AMD EPYC).", "PBEsol single point without a core hole, in VASP, from a semilocal warm-up (216 atoms): 180 s on 16 vCPUs (AMD EPYC)."]}